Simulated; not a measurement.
{"formula": "Zr5Sn3S", "space_group": "P6_3/mcm", "property": "optical response and colour of a metal", "method": {"name": "r²SCAN", "program": "dft", "known_error": "In our tests on 21 metals, its reflectance near 633 nm missed the measured one by 4 percentage points in the median, but by 19 to 28 in copper, TiN and AuAl₂, and in an earlier test by 38 in VN."}, "notes": ["The spectrum is that of independent particles, without local fields or spin–orbit coupling. The free electrons' damping isn't calculated, but taken as 0.1 eV. The transitions between bands are smeared by 0.1 eV, and their lifetimes, which would smooth peaks and dips, are left out.", "A reflectance is a flat surface's at normal incidence, and the colour is that of its mirror reflection in daylight. They and ε are means over polarisations. The film is free-standing and has that mean ε, and the sunlight is AM1.5G. The sphere is far smaller than the wavelength, and a value for a range is a mean over photon energy.", "The lowest plasmon is taken as the first energy at which ε₁ rises through zero with an ε₂ under 2, or under 5 if that zero is sharp. The strongest peak of energy loss can lie far higher. Over 8 eV ε₁ often grazes zero, so the plasmon can be many eV wide, and another zero could have counted. Its energy hasn't been tested against measurement."], "structure": {"cell": {"a": 8.556, "c": 5.989}, "sites": [["Zr", "4d", "1/3", "2/3", 0], ["Zr", "6g", 0.2522, 0, 0.25], ["Sn", "6g", 0.6004, 0, 0.25], ["S", "2b", 0, 0, 0]], "relaxed_in": "r²SCAN", "starting_structure": "a calculated one from the Materials Project"}, "values": {"unscreened_plasma_energy_of_free_electrons_eV": 2.52, "least_unscreened_plasma_energy_over_polarisations_eV": 2.06, "polarisation_of_plasmon_and_onset": "along c", "lowest_plasmon_eV": 16.95, "interband_onset_eV": null, "reflectance_percent": {"450 nm": 45, "550 nm": 45, "633 nm": 50, "650 nm": 50}, "permittivity_at_633_nm": {"ε1": 4.4, "ε2": 19}, "interband_ε2": {"0.5 eV": 56, "0.75 eV": 42, "1 eV": 27, "1.25 eV": 20, "1.5 eV": 21, "2 eV": 19, "3 eV": 14, "5 eV": 11}, "colour_CIELAB": {"L*": 74, "a*": 3, "b*": 2, "C*": 3}, "sunlight_absorbed_by_an_opaque_piece_percent": 49, "daylight_through_a_10_nm_film_percent": 27, "width_of_hyperbolic_range_eV": 0.0, "absorption_of_a_small_sphere_in_water_um2_per_um3": {"400 to 700 nm": 14, "700 to 1350 nm": 5.6}, "mean_interband_ε2_from_800_to_2500_nm": 32}, "ground_state": {"method": "r²SCAN", "program": "dft", "energy_above_hull_meV_per_atom": 0, "magnetic_order": "none"}, "notes_on_the_results": {"notes": ["The free electrons' plasma energy is 2.52 eV (2.1 across c and 3.2 along c). The plasmon is given for light polarised along c, where the crystal conducts best. That polarisation's ε₁ first rises through zero at 0.45 eV, but with an ε₂ of 60 that is too damped to count as a plasmon. The lowest zero that is sharp, or has little loss, is the plasmon at 16.95 eV.", "For light polarised along c, the ε₂ of the transitions between bands is already over 1 at 0.3 eV, the lowest energy that is looked at, so no onset is given. A clear window, in which it stays under 1 just above the plasmon, is looked for only where the plasmon lies under 5 eV.", "The absorption of a small sphere of it in water has no strong, clear peak between 0.5 and 5 eV, but rises to 46 μm² per μm³ by 5 eV. The sphere's plasmon needs ε₁ near −3.5 and a small ε₂.", "From 4.33 eV to 5.33 eV, ε₁ is negative for one polarisation and positive for another, and that is the widest of several such stretches. But to count as hyperbolic it has to be larger in size than ε₂ in both, and no such range is 0.05 eV wide. Within that stretch it comes nearest at 4.46 eV, where ε is 2.2 + 13i across c and −2.4 + 14i along c."]}, "run_times": {"this_property": ["r²SCAN single point with independent-particle optics (18 atoms, 200 k-points, 158 empty bands): 65 min on 4 vCPUs (AMD EPYC)."]}}